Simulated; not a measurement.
{"formula": "CuNi2Fe3(PO4)6", "space_group": "R3", "property": "relaxed structure and formation energy", "method": {"name": "r²SCAN+U (U = 2.4 eV on Ni and 2.5 eV on Fe)", "program": "dft", "known_error": "On oxides and halides with a U in our tests, it missed measured formation enthalpies by 0.03 eV per atom and volumes by 1% on average. Its competing phases and elements may have used any of our builds. Put on one zero, their energies agreed within 0.13 meV per atom in nine of ten, but about one magnetic run in fifty ended in another state."}, "notes": ["A learned potential took the relaxation's first steps, and DFT finished it. No distortion of lower symmetry was looked for, except any that an order of spins or orbitals brings, so the crystal may be unstable against one.", "The hull is built from a list of measured and predicted phases of these elements, in the same method. Most of those were relaxed by a learned potential and then loosely by DFT, which in a few left the potential's cell as it was.", "The energies of the metals with a U, and of O₂, F₂ and Cl₂, each have a shift that is fitted to measured formation enthalpies.", "The states at the Fermi level are averaged over about 0.1 eV.", "A label such as Ni1 counts that element's sites, in the structure's order.", "The formation energy is relative to fcc Cu, Ni's fitted energy, Fe's fitted energy, black P (measured enthalpies usually start from red P or else from white P, which lies higher) and O₂'s fitted energy.", "r²SCAN binds monovalent Cu in oxides too weakly against divalent Cu and the metal, by about 0.1 eV for each Cu atom in our test against measurement. So it makes Cu₂O unstable against CuO and Cu, though the real one is stable.", "r²SCAN+U can choose the wrong magnetic order, or give one to a crystal that really has none."], "caution": "Some of these results are doubtful; see the notes after them.", "structure": {"cell": {"a": 8.515, "c": 20.306}, "sites": [["Cu", "3a", 0, 0, 0.0034], ["Ni", "3a", 0, 0, 0.1445], ["Ni", "3a", 0, 0, 0.6447], ["Fe", "3a", 0, 0, 0.2879], ["Fe", "3a", 0, 0, 0.5003], ["Fe", "3a", 0, 0, 0.7883], ["P", "9b", 0.037, 0.6675, 0.0605], ["P", "9b", 0.0391, 0.3719, 0.562], ["O", "9b", 0.0066, 0.2024, 0.9583], ["O", "9b", 0.0096, 0.8081, 0.4557], ["O", "9b", 0.0186, 0.1814, 0.5706], ["O", "9b", 0.0197, 0.8384, 0.0706], ["O", "9b", 0.1384, 0.6718, 0.9985], ["O", "9b", 0.1431, 0.4663, 0.5001], ["O", "9b", 0.1663, 0.6784, 0.3851], ["O", "9b", 0.1672, 0.485, 0.8854]], "relaxed_in": "r²SCAN+U (U = 2.4 eV on Ni and 2.5 eV on Fe)", "before_relaxation": {"source": "a calculated one from the Alexandria database", "space_group": "R3", "cell": {"a": 8.608, "c": 20.693}, "sites": [["Cu", "3a", 0, 0, 0], ["Ni", "3a", 0, 0, 0.1437], ["Ni", "3a", 0, 0, 0.6447], ["Fe", "3a", 0, 0, 0.2878], ["Fe", "3a", 0, 0, 0.5001], ["Fe", "3a", 0, 0, 0.7883], ["P", "9b", 0.0371, 0.6676, 0.06], ["P", "9b", 0.0393, 0.3718, 0.562], ["O", "9b", 0.0032, 0.2046, 0.9591], ["O", "9b", 0.0073, 0.8059, 0.4546], ["O", "9b", 0.0103, 0.1779, 0.5701], ["O", "9b", 0.0183, 0.8379, 0.0703], ["O", "9b", 0.1399, 0.676, 0.9991], ["O", "9b", 0.147, 0.4669, 0.5022], ["O", "9b", 0.165, 0.677, 0.3853], ["O", "9b", 0.1674, 0.4843, 0.8854]]}}, "values": {"formation_energy_eV_per_atom": -1.945, "energy_above_hull_meV_per_atom": 90, "band_gap_eV": 0.0, "states_at_fermi_level_per_eV_per_atom": 0.38, "unenhanced_sommerfeld_coefficient_mJ_per_K2_per_mol_of_atoms": 0.89, "density_g_per_cm3": 3.59, "volume_Å3_per_atom": 11.81, "magnetic_order": "ferrimagnetic", "kind_of_order_is_decided_in_this_method": true, "net_moment_μB_per_formula_unit": 15.12, "dimensions_of_bonding": 3, "is_polar": true, "nearest_neighbours_Å": {"P–O": 1.52, "Fe–O": 1.9, "Cu–O": 1.93, "Ni–O": 2.1}, "neighbours": {"Cu": "6 O (3 at 1.93 and 3 at 2.00 Å) [CuO₆ octahedron, angles 79 to 99°]", "Ni1 and Ni2": "6 O at 2.10 to 2.12 Å", "Fe1, Fe2 and Fe3": "6 O at 1.90 to 2.05 Å [FeO₆ octahedron, angles 77 to 100°]", "P1 and P2": "4 O at 1.52 to 1.55 Å", "O1": "1 P at 1.52 Å and 1 Cu at 1.93 Å (P–O–Cu 151°)", "O2, O5 and O6": "1 P at 1.52 Å and 1 Fe at 1.90 to 1.91 Å (P–O–Fe 152°)", "O3, O7 and O8": "1 P at 1.55 Å, 1 Fe at 2.04 to 2.05 Å and 1 Ni at 2.10 to 2.12 Å", "O4": "1 P at 1.55 Å, 1 Cu at 2.00 Å and 1 Ni at 2.10 Å"}, "shortest_distances_of_other_pairs_Å": {"Cu–Ni": 2.87, "Ni–Fe": 2.91}, "lowest_mixture_of_other_formulas": [{"formula": "Ni3Fe4(PO4)6", "space_group": "P-1", "share_of_atoms": 0.514, "formation_energy_eV_per_atom": -2.129, "structure_is_from": "the Materials Project"}, {"formula": "CuFe2(P2O7)2", "space_group": "P2_1/c", "share_of_atoms": 0.292, "formation_energy_eV_per_atom": -2.172, "structure_is_from": "the Materials Project"}, {"formula": "CuNiP2O7", "space_group": "P-1", "share_of_atoms": 0.153, "formation_energy_eV_per_atom": -2.01, "structure_is_by_analogy": true}, {"formula": "O2", "share_of_atoms": 0.042}], "energy_above_that_mixture_meV_per_atom": 90}, "notes_on_the_results": {"notes": ["Through its 6 O, Cu shares a face with 1 Ni, and corners with 6 P. Through its 6 O, Ni1 shares faces with 1 Cu and 1 Fe, and corners with 6 P. Through its 6 O, Ni2 shares faces with 2 Fe, and corners with 6 P. Through its 6 O, each Fe shares a face with 1 Ni, and corners with 6 P. Through its 4 O, each P shares corners with 1 Cu, 2 Ni and 3 Fe.", "No other structure of this formula was found to lie lower.", "Occupations of the d shells' natural orbitals, out of 1 for each spin, with U = 2.5 eV on Fe and 2.4 eV on Ni: Ni1, majority 1.00 × 3, 0.99 × 2 and minority 1.00 × 2, 0.99, 0.11 × 2; Ni2, majority 1.00 × 3, 0.98 × 2 and minority 1.00 × 2, 0.99, 0.11 × 2; Fe1, majority 1.00, 0.99 × 2, 0.96 × 2 and minority 0.23 × 2, 0.12 × 2, 0.08; Fe2, majority 1.00, 0.99 × 2, 0.96 × 2 and minority 0.23 × 2, 0.12 × 2, 0.08. Other sites are left out.", "The electrons with a U may settle in several states, and this is the lowest that a search found in this cell.", "Its Fermi level lies about 0.2 eV below a gap of about 0.9 eV, with 2 holes between them for every 36 atoms.", "The crystal comes out as a metal with its U, which suits insulators: a U favours moments, and an order of charges or orbitals that would open a gap can be missed."]}, "run_times": {"relaxation_and_ground_state": ["The learned potential PET-OMat, first guess at the structure, which DFT may not use (36 atoms): 11 s on 4 vCPUs (Intel Xeon).", "r²SCAN+U single point, 63 runs (spin-polarised): from 14 s (36 atoms, 3×3×3 k-mesh, light settings) to 2.2 min (72 atoms, 108 k-points) on 16 vCPUs (AMD EPYC), summing to 41 min.", "r²SCAN+U single point, 2 runs (36 atoms, 16 k-points, spin-polarised, light settings): 21 to 25 s each on 4 vCPUs (AMD EPYC).", "r²SCAN+U search for the lowest filling of the orbitals, 2 runs (36 atoms, 9 k-points, spin-polarised, light settings): 52 s to 4.1 min each on 4 vCPUs (AMD EPYC).", "r²SCAN+U relaxation, 14 runs (spin-polarised): from 60 s (36 atoms, 98 k-points, 7 steps) to 5.0 min (36 atoms, 5×5×5 k-mesh, 10 steps) on 16 vCPUs (AMD EPYC), summing to 37 min.", "r²SCAN+U single point, 2 runs (36 atoms): 48 s (50 k-points, light settings) and 57 s (3×3×3 k-mesh, spin-polarised) on 16 vCPUs (AMD EPYC).", "r²SCAN+U single point with band energies, 2 runs (36 atoms, 6×6×6 k-mesh, spin-polarised): 68 s (bands at 3 k-points) and 2.0 min (bands at 90 k-points) on 16 vCPUs (AMD EPYC).", "Together these used 22 vCPU-hours."]}}